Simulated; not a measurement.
{"formula": "Ga3AlSb4", "space_group": "P-43m", "property": "point defect", "of": {"defect": "Sb on Al's site"}, "method": {"name": "DD-RSH-CAM supercell at one k-point, with the atoms held where r²SCAN+rVV10 left them after a search in PBEsol, and corrected for its size", "program": "Our DFT code for the hybrid's energies, with VASP 6.6.1 for the search and the defect's orbitals, our DFT code for the band gap and the permittivities, and pydefect 0.10.1 for the correction", "known_error": "This sort of defect wasn't checked systematically, but donors' levels deeper than 0.1 eV were 0.4 eV from measured ones on average, and anion vacancies' 0.2 eV. Those checks against measurement, and any on this hybrid's levels in the notes, took its energies from VASP, and weren't repeated with our DFT code's, which are used here."}, "notes": ["Charges from +2 to −2 were calculated, in a supercell of 48 atoms whose images lie 10.6 Å apart. There, at one mean-value k-point, away from Γ, VASP relaxed 17 defect structures with PBEsol, and then, with r²SCAN+rVV10, the best at each charge that the defect held. A relaxation stops, often at its first step in the second functional, once it is predicted to gain under 4 meV more in the first or 8 meV in the second, and that gain is counted. One that runs out of steps may have up to 50 meV left. The size correction (after Kumagai and Oba) uses a static permittivity of 14.8.", "Only the nearest neighbours are listed, so longer bonds may be left out.", "The remaining notes are on the crystal's structure and ground state.", "Without spin–orbit coupling, a narrow gap in r²SCAN+rVV10 of a compound of Sb, Te, Hg or Tl can be too wide as well as too narrow.", "With spin–orbit coupling a gap in r²SCAN+rVV10 is usually too narrow, so it needn't be nearer the real one than the gap without."], "values": {"host_band_gap_eV": 1.1, "stable_charges": [2, 1, 0], "transition_levels": [{"charges": "+2/+1", "above_valence_band_eV": 0.5, "below_conduction_band_eV": 0.6}, {"charges": "+1/0", "above_valence_band_eV": 0.79, "below_conduction_band_eV": 0.3}]}, "structure": {"cell": {"a": 6.119}, "sites": [["Ga", "3c", 0, 0.5, 0.5], ["Al", "1a", 0, 0, 0], ["Sb", "4e", 0.2507, 0.2507, 0.2507]], "relaxed_in": "r²SCAN+rVV10", "starting_structure": "an ordered model of a disordered alloy, made by putting other elements into a structure from the Materials Project or the Crystallography Open Database and relaxing it with the learned potential PET-OMat"}, "ground_state": {"method": "r²SCAN+rVV10", "program": "our DFT code", "energy_above_hull_meV_per_atom": 2, "magnetic_order": "none"}, "notes_on_the_results": {"notes": ["VASP then ran DD-RSH-CAM on five of the defect's structures and on the perfect cell, with the atoms held. Those are the states that were stable in r²SCAN or might become so, and the hybrid hasn't tested any other charge. The valence-band top is the perfect cell's highest level, moved by r²SCAN's step from its k-point to the true top, and the gap of 1.1 eV is DD-RSH-CAM's by our DFT code. These values leave out spin–orbit coupling, which narrows the ground state's gap by 0.22 eV. DD-RSH-CAM's share of exact exchange falls from 100% at short range to 7% at long range, which is the inverse of the crystal's electronic permittivity, and is half way between at 0.4 Å. Our DFT code then ran each of VASP's DD-RSH-CAM supercells again, with its own PAW files, starting from VASP's spins, and sought no other spin. The hybrid's energies and forces, the potentials for its size corrections and the perfect cell's levels are all our DFT code's. VASP's runs give only the shapes and heights of the defect's orbitals, which decide whether a state counts, and the atoms' shares of the spin.", "As the Fermi level rises through the gap, the defect's charge goes from +2 to +1, then 0. (+2/+1) lies 0.50 eV above the valence-band top and 0.60 eV below the conduction-band bottom. (+1/0) lies 0.79 eV above the valence-band top and 0.30 eV below the conduction-band bottom. No negative state was found to be stable in the gap (though the crossing (0/−1) lies only 0.27 eV inside the conduction band).", "Counting from the valence-band top, the study from r²SCAN+rVV10's energies, in HSE06's gap of 1.1 eV, has (+2/+1) at 0.41 eV; (+1/0) at 0.75 eV. That puts (+2/+1) 0.65 eV and (+1/0) 0.31 eV below HSE06's conduction-band bottom.", "At a charge of +2, it has 4 Sb at 2.83 Å, where Al had 4 Sb at 2.66 Å. At a charge of +1, with one unpaired electron and 81% of the atoms' spin on five Sb, it has 4 Sb at 2.88 Å, where Al had 4 Sb at 2.66 Å. At a charge of 0, it has 4 Sb at 2.93 Å, where Al had 4 Sb at 2.66 Å."]}, "run_times": {"this_property": ["Our DFT code, r²SCAN DFPT permittivity and Born charges with their ground state (8 atoms, 256 k-points, 256-point k-mesh for the density and further k-points of its own for the field's response): 25 s on 16 vCPUs (AMD EPYC).", "Our DFT code, RPA@r²SCAN dielectric matrix at one q-point with its ground state (8 atoms, 4 k-points, 956 empty bands, 150 eV screening cutoff): 14 s on 16 vCPUs (AMD EPYC).", "Our DFT code, DD-RSH-CAM single point (8 atoms, 5×5×5 k-mesh): 35 s on 16 vCPUs (AMD EPYC).", "Our DFT code, DD-RSH-CAM's screened stand-in single point with band energies (8 atoms, 5×5×5 k-mesh, bands at 2 k-points): 46 s on 16 vCPUs (AMD EPYC).", "Our DFT code, r²SCAN single point, 2 runs (8 atoms): 6 s (54 k-points) and 10 s (256 k-points) on 4 vCPUs (AMD EPYC).", "Our DFT code, r²SCAN single point with band energies, 3 runs (8 atoms, 5×5×5 k-mesh): from 6 s (bands at 4 k-points) to 12 s (bands at 36 k-points) on 4 vCPUs (AMD EPYC), summing to 27 s.", "Our DFT code, HSE06 single point with band energies (8 atoms, 5×5×5 k-mesh, bands at 2 k-points): 44 s on 16 vCPUs (AMD EPYC).", "Our DFT code, r²SCAN DFPT Γ-point phonons, permittivity and Born charges with their ground state (8 atoms, 256 k-points, 256-point k-mesh for the density and further k-points of its own for the field's response): 49 s on 16 vCPUs (AMD EPYC).", "pydefect, finite-size charge corrections, 24 runs: 2 to 3 s each on 4 vCPUs, summing to 53 s.", "Our DFT code, DD-RSH-CAM single point of a supercell, 6 runs (48 atoms, 1 k-point): from 3.0 min to 8.4 min (spin-polarised) on 4 vCPUs (Intel Xeon), summing to 29 min.", "Its runs, timed or not, include those on the perfect crystal, and the semilocal search for the defect's structures."]}}